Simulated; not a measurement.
{"formula": "Bi2MgHfO6", "space_group": "P2_1/c", "property": "lattice thermal conductivity", "of": {"temperature_K": 300}, "method": {"name": "the phonons' Boltzmann equation with three-phonon, four-phonon and isotope scattering, and wave-like tunnelling between branches, on forces from r²SCAN", "program": "The DFT code, phono3py 4.13 and FourPhonon 1.3, with our own scripts for the force constants", "known_error": "In our test of r²SCAN near 300 K on 7 crystals with such strongly damped phonons, it was typically a factor of 1.4 from the measured value, and mostly too low."}, "notes": ["The crystal is taken as perfectly ordered, and any mixing of its elements on one kind of site, as in a solid solution, would usually lower the conductivity, and greatly if their masses differ widely.", "The conductivity is a mean over directions, for the perfect lattice as it is at 0 K, whether or not that survives to this temperature.", "The force constants were fitted to the forces in 70 randomly displaced supercells, with Born charges found by perturbation theory with r²SCAN.", "The strongest bonds set the cubic forces' share, which says little of a loosely held atom.", "The carriers' medians are weighted by the heat that each mode carries, and that of the free path needn't be the product of the other two. These medians follow whichever modes still carry the heat, so more scattering can raise them.", "Branches are counted from the lowest at each wavevector.", "The phonons' mesh has 315 wavevectors, and a listed mode's share of the heat is that of all its equivalent wavevectors together. The modes nearest Γ also stand for the longer waves that the mesh misses, so their shares, and those of the lowest frequencies, depend on the mesh. The four-phonon rates are sampled at random, so the lifetime and share of a mode that is scattered mostly that way can be far off.", "Tunnelling between branches is in the conductivity, and is left out of the shares of the heat and of the medians.", "Wavevectors q are in the reciprocal axes of the conventional cell.", "The vibrations are calculated without spin–orbit coupling, which can shift them with such heavy atoms.", "The remaining notes are on the crystal's structure and ground state.", "With spin–orbit coupling a gap in r²SCAN is usually too narrow, so it needn't be nearer the real one than the gap without."], "caution": "Some of these results are doubtful; see the notes after them.", "values": {"conductivity_W_per_m_K": 1.9, "conductivity_by_axis_W_per_m_K": {"a": 2.0, "b": 1.8, "c": 1.9}, "principal_conductivities_W_per_m_K": [1.8, 1.8, 2.0], "isotopically_pure_conductivity_W_per_m_K": 1.9, "conductivity_in_100_nm_grains_W_per_m_K": 1.5, "conductivity_by_axis_within_one_100_nm_grain_W_per_m_K": {"a": 1.6, "b": 1.5, "c": 1.5}, "frequency_below_which_heat_is_carried_in_100_nm_grains_cm-1": {"50%": 52, "90%": 243}, "percent_of_heat_by_the_lowest_three_branches_in_100_nm_grains": 55, "lattice_thermal_diffusivity_mm2_per_s": 0.71, "isochoric_heat_capacity_MJ_per_m3_K": 2.66, "heat_carriers": {"median_free_path_nm": 23, "median_speed_km_per_s": 2.2, "median_lifetime_ps": 8.5, "percent_of_heat_capacity_that_carries_half_the_heat": 0.39}, "frequency_below_which_heat_is_carried_cm-1": {"50%": 41, "90%": 220}, "percent_of_heat_by_frequency_cm-1": {"0 to 50": 59, "50 to 100": 18, "100 to 150": 7, "150 to 200": 4, "200 to 250": 5, "250 to 300": 3, "over 300": 4}, "percent_of_heat_by_branch": {"1": 18, "2": 23, "3": 24, "4": 2, "5": 1, "6": 1, "7 to 60": 31}, "modes_that_carry_the_most_heat": [{"branch": 3, "at": "q = (1/9, 0, −1/5)", "equivalent_wavevectors": 2, "frequency_cm-1": 39, "speed_km_per_s": 4.7, "lifetime_ps": 20, "percent_of_heat": 5.5}, {"branch": 3, "at": "q = (1/9, 0, 0)", "equivalent_wavevectors": 2, "frequency_cm-1": 41, "speed_km_per_s": 4.7, "lifetime_ps": 18, "percent_of_heat": 5.1}, {"branch": 3, "at": "q = (0, 1/7, 0)", "equivalent_wavevectors": 2, "frequency_cm-1": 39, "speed_km_per_s": 4.5, "lifetime_ps": 16, "percent_of_heat": 4.8}, {"branch": 1, "at": "q = (0, 0, 1/5)", "equivalent_wavevectors": 2, "frequency_cm-1": 24, "speed_km_per_s": 2.7, "lifetime_ps": 35, "percent_of_heat": 3.4}, {"branch": 3, "at": "q = (0, 0, 1/5)", "equivalent_wavevectors": 2, "frequency_cm-1": 39, "speed_km_per_s": 4.1, "lifetime_ps": 13, "percent_of_heat": 3.0}, {"branch": 2, "at": "q = (0, 0, 1/5)", "equivalent_wavevectors": 2, "frequency_cm-1": 24, "speed_km_per_s": 2.7, "lifetime_ps": 30, "percent_of_heat": 2.9}, {"branch": 2, "at": "q = (1/9, 1/7, −1/5)", "equivalent_wavevectors": 4, "frequency_cm-1": 30, "speed_km_per_s": 2.4, "lifetime_ps": 18, "percent_of_heat": 2.5}, {"branch": 2, "at": "q = (1/9, 1/7, 0)", "equivalent_wavevectors": 4, "frequency_cm-1": 31, "speed_km_per_s": 2.3, "lifetime_ps": 19, "percent_of_heat": 2.4}], "heat_capacity_weighted_anharmonic_linewidth_percent_of_frequency": 5.0, "cubic_forces_at_classical_thermal_displacements_percent_of_harmonic": 15, "four_phonon_percent_of_heat_carrying_phonons_scattering": 21, "tunnelling_percent_of_conductivity": 27}, "structure": {"cell": {"a": 5.535, "b": 5.847, "c": 9.692, "beta": 124.5}, "sites": [["Bi", "4e", 0.241, 0.0409, 0.7506], ["Mg", "2a", 0, 0, 0], ["Hf", "2d", 0.5, 0, 0.5], ["O", "4e", 0.1339, 0.1878, 0.4473], ["O", "4e", 0.2653, 0.6951, 0.4455], ["O", "4e", 0.3642, 0.0343, 0.2507]], "relaxed_in": "r²SCAN", "starting_structure": "a calculated one from the Alexandria database"}, "ground_state": {"method": "r²SCAN", "program": "dft", "energy_above_hull_meV_per_atom": 48, "magnetic_order": "none"}, "notes_on_the_results": {"notes": ["The direction of the lowest principal value lies along b.", "The conductivity would be 22% higher without four-phonon scattering, and unchanged in the relaxation-time approximation.", "Our own correction for the longest sound waves, which phono3py's mesh samples poorly, gives 14% of the conductivity.", "The grains' walls are taken to scatter every phonon. The conductivity in grains includes 0.51 W/(m K) of tunnelling, which was calculated again with the walls' scattering added to the modes' widths. The values by axis within one grain include tunnelling.", "Tunnelling isn't calculated again for the mean values without four-phonon scattering and with one isotope of each element, but is held at 0.51 W/(m K).", "By the fitted force constants, the lowest optical mode at Γ is 61 cm⁻¹, moving the atoms mostly along b, with 69% of its kinetic energy on Bi and 28% on Hf; and the lowest mode of the waves that double the cell, at q = (1/2, 1/2, 1/2), is 31 cm⁻¹, with 71% of its kinetic energy on Bi and 20% on Hf. Under 40 cm⁻¹ the fit can be off by tens of cm⁻¹, and can hide a weak instability. A mode can be low because its atoms are heavy, so these shares needn't show which atom is held most loosely.", "At 300 K its phonons are strongly damped. Heat then also shifts their frequencies, which is left out, and can change the value by a third or more.", "A separate calculation of its harmonic spectrum, by frozen waves, found no imaginary mode at its own wavevectors.", "The remaining notes are on the crystal's structure and ground state.", "Without spin–orbit coupling, a wide gap in r²SCAN of an oxide of Bi is typically within about 10% of the measured edge of absorption."]}, "run_times": {"this_property": ["Drawing of randomly displaced supercells: 2 s on 4 vCPUs (Intel Xeon).", "r²SCAN single point, 74 runs: from 6 s (60 atoms, 6 k-points) to 49 s (100 atoms, 2×2×2 k-mesh) on 16 vCPUs, summing to 20 min.", "r²SCAN DFPT permittivity and Born charges with their ground state (20 atoms, 36 k-points, further k-points of its own for the field's response): 15 s on 16 vCPUs (AMD EPYC).", "phono3py and FourPhonon, phonon Boltzmann transport with three-phonon scattering and randomly sampled four-phonon processes, after a fit of force constants to given forces (20 atoms, 315 three-phonon q-points): 5.2 min on 16 vCPUs (Intel Xeon).", "Together these used 6.7 vCPU-hours."]}}